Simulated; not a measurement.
{"formula": "K3SmAs2S8", "space_group": "C2/c", "property": "relaxed structure and ground state", "method": {"name": "PBE", "program": "VASP 6.6.1", "in_general": "The crystal is relaxed with density functional theory in VASP, a plane-wave PAW code, using PBE, a GGA functional, with spin. DFT starts from a learned potential's guess (PET-MAD or PET-OMat) where that lies near the starting structure, and from the starting structure too where the guess goes far. A few collinear magnetic orders are tried wherever a moment survives, and the relaxation keeps the starting symmetry unless such an order lowers it. All this is at 0 K, for perfectly ordered crystals, without zero-point energy, spin–orbit coupling, a Hubbard U or long-range dispersion forces. VASP gives the energies, forces and stresses, and our own optimiser moves the atoms and the cell, with the stress corrected for the finite cutoff.", "caveats": ["Sm's empty 4f level may really lie below the conduction band, and narrow the gap.", "Holding 4f in the core can leave false steps in formation energy against La and Lu, which keep it in the valence. We haven't measured them in PBE. A frozen 4f shell overstates the lanthanides' contraction. In our r²SCAN tests against measured cells, insulators' volumes were typically 2% too large with Pr or Nd and 1 to 2% too small with Dy to Tm, against 0.5% too large with Y, La or Lu.", "Our PAW files hold the 4f electrons of Sm in the core, as those of a trivalent ion, so its 4f moments and levels are left out unless a method treats that shell by name."]}, "notes": ["Sm is calculated as trivalent, with its 4f electrons held in the core, so their moment and levels are left out.", "Holding 4f in the core can leave false steps in formation energy against La and Lu, which keep it in the valence. We haven't measured them in PBE. A frozen 4f shell overstates the lanthanides' contraction. In our r²SCAN tests against measured cells, insulators' volumes were typically 2% too large with Pr or Nd and 1 to 2% too small with Dy to Tm, against 0.5% too large with Y, La or Lu. Sm's empty 4f level may really lie below the conduction band, and narrow the gap."], "structure": {"cell": {"a": 10.56, "b": 19.473, "c": 9.114, "beta": 117.93}, "sites": [["K", "4a", 0, 0, 0], ["K", "4e", 0, 0.2462, 0.25], ["K", "4e", 0, 0.4976, 0.25], ["Sm", "4e", 0, 0.743, 0.25], ["As", "8f", 0.2178, 0.3744, 0.1011], ["S", "8f", 0.0143, 0.355, 0.5262], ["S", "8f", 0.1829, 0.1788, 0.6583], ["S", "8f", 0.2013, 0.1737, 0.0569], ["S", "8f", 0.2466, 0.0163, 0.8725]], "relaxed_in": "PBE", "starting_structure": "a measured one from the Crystallography Open Database", "before_relaxation": {"space_group": "C2/c", "cell": {"a": 10.374, "b": 18.823, "c": 8.848, "beta": 117.01}, "sites": [["K", "4a", 0, 0, 0], ["K", "4e", 0, 0.2362, 0.25], ["K", "4e", 0, 0.495, 0.25], ["Sm", "4e", 0, 0.743, 0.25], ["As", "8f", 0.218, 0.3769, 0.104], ["S", "8f", 0.0129, 0.3562, 0.5177], ["S", "8f", 0.1835, 0.1768, 0.6524], ["S", "8f", 0.2008, 0.1718, 0.0593], ["S", "8f", 0.2461, 0.0115, 0.8716]]}}, "values": {"volume_Å3_per_atom": 29.57, "density_g_per_cm3": 2.7, "formation_energy_eV_per_atom": -0.922, "band_gap_eV": 1.72, "least_direct_gap_eV": 1.86, "magnetic_order_without_4f_moments": "none"}, "measured": ["Measured at 220 K: a = 10.374 Å, b = 18.823 Å, c = 8.848 Å and β = 117.01° (Wu et al., Inorganic Chemistry, 2006; COD 4332844). The relaxed volume is 7.6% larger. In the measured cell, the relaxed fractional coordinates put every atom within 0.19 Å of its measured place."], "notes_on_the_results": {"notes": ["Relaxed K₃SmAs₂S₈: space group C2/c, 28 atoms in the primitive cell, 29.57 Å³ per atom, 2.70 g/cm³", "Neighbours: K1 has 8 S (4 at 3.18 to 3.33 and 4 at 3.90 to 3.92 Å). K2 and K3 have 8 S at 3.24 to 3.70 Å [more S from 4.43 Å]. Sm has 8 S at 2.85 to 3.11 Å. As has 4 S (1 at 2.16 and 3 at 2.20 Å) [AsS₄ tetrahedron, angles 105 to 113°]. S1 and S2 have 1 As at 2.20 Å, 1 Sm at 2.85 to 2.87 Å and 3 K at 3.24 to 3.92 Å. S3 has 1 As at 2.20 Å, 2 Sm at 3.07 and 3.11 Å and 2 K at 3.62 and 3.90 Å. S4 has 1 As at 2.16 Å and 4 K at 3.18 to 3.36 Å. The shortest K–As distance is 3.85 Å.", "DFT ends in this structure both from the starting structure and from a learned potential's guess.", "Formation energy: −0.922 eV per atom, from bcc K (space group Im-3m), rhombohedral Sm (space group R-3m), grey As (space group R-3m) and orthorhombic S₈ (space group Fddd).", "Magnetism: no moments survive from a start with parallel spins. Sm's 4f moment is left out, since its 4f electrons are held in the core.", "Band gap (PBE): 1.72 eV, indirect, from the zone-boundary point k = (0, 1, 0) to Γ. The least direct gap is 1.86 eV, at the zone-boundary point k = (0, 1, 0). Here k is in the reciprocal axes of the conventional cell."]}, "run_times": {"this_calculation": ["The learned potential PET-OMat, first guess at the structure, which DFT may not use (28 atoms): 13 s on 4 vCPUs (AMD EPYC).", "VASP, PBE single point, 3 runs (28 atoms): from 65 s (6 k-points, spin-polarised, light settings) to 3.3 min (36 k-points) on 32 vCPUs, summing to 5.6 min.", "The learned potential PET-OMat, finite-difference Hessian to precondition DFT's relaxation, 2 runs (28 atoms): 15 to 18 s each on 4 vCPUs (AMD EPYC).", "VASP, PBE relaxation, 2 runs (28 atoms): 2.9 min (6 k-points, 4 steps) and 5.3 min (4 k-points, 5 steps) on 32 vCPUs (Intel Xeon).", "VASP, PBE single point with band energies (28 atoms, 16 k-points, bands at 55 k-points): 8.4 min on 32 vCPUs (AMD EPYC).", "Together these used 12 vCPU-hours."]}}